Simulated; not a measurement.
{"property": "formation energy and charge levels of a defect in a 2D semiconductor or insulator", "host": "monolayer PtSe₂ (1T)", "formula": "PtSe2", "defect": "an interstitial of Fe inside the layer", "symbol": "Fe_i", "series": ["Interstitials in monolayer PtSe₂, with what is put in changing", "Monolayers with Fe as an interstitial, with the host changing"], "method": "Plane-wave PAW DFT in our DFT code, on a free-standing monolayer that repeats only in its plane, with no symmetry and no vibrations. r²SCAN+rVV10 made 136 rough relaxations in a cell of 36 sites at one k-point, from different sites, remade bonds, random moves and net spins, and from the lowest neutral shapes among 120 relaxations in the learned potential PET-MAD and in another. r²SCAN+rVV10 relaxed the lowest few at each charge in the main cell of 75 sites at Γ, and HSE06, which has no dispersion here, relaxed the lowest few of those, and each charge's shape at the next. r²SCAN+rVV10 also tried HSE06's lowest. rev-vdW-DF2 relaxed only r²SCAN+rVV10's lowest, or failing that HSE06's. Each of these three functionals has its own lattice, which is held. Forces were brought under 0.025 eV/Å. The charges from −2 to +2 were tried. The screened hybrid is a single point on HSE06's structure. It is r²SCAN with a share of exact exchange that follows the sheet's calculated screening, from 6% at short range to 100% at long range. Spin–orbit coupling is only in the values that name it, which are single points with any moment along the normal. Each listed charge's lowest state in the main cell was tested by our DFT code's search for lower electronic states. A charged cell is corrected to a lone defect by our own form of the dielectric-slab correction (after Komsa and others, Phys. Rev. X 4, 031044), with r²SCAN+rVV10's static polarisabilities and the far atoms' potentials.", "lab_check_and_known_error": "This kind missed its lab check for levels, sites and ionisation energies, and passed it for the type of doping. The levels were measured by tunnelling in Mo and W dichalcogenides on substrates, while these sheets are free, and are themselves uncertain by 0.1 to 0.35 eV. With spin–orbit shifts added, HSE06's one-electron levels missed 21 measured depths by 0.30 eV on average (14% of the gap, against a mark of 10%), mostly by being shallower, and ordered 87% of clearly different pairs rightly. Its charge transition levels missed 12 by 0.29 eV (15%), the screened hybrid's by 0.27 (14%), and both ordered only 55% rightly. HSE06 had the measured type of doping in 24 of 26 cases, and the site, shape or spin in 10 of 14, some of them measured on thicker crystals, and two hosts' ionisation energies missed by 3% on average. Before doubtful measurements were set aside those were 25 of 29, 10 of 15 and, for three hosts, 6%. No formation energy was checked against a measurement. In r²SCAN+rVV10, and mostly in Mo and W dichalcogenides, a cell about twice as large moved formation energies and levels by 0.02 eV on average (under 1% of the mean energy or gap), though a shallow carrier's can move by 0.2. In that functional VASP repeated 49 formation energies to 0.02 eV on average (0.7% of their mean size), and 99 levels to under 0.01 eV (0.3% of the gap). In 59 cases from across this kind, a search with three times the starts found an HSE06 state that was over 0.1 eV lower (4% of a typical gap) at 10 of 195 charges, by up to 0.85 eV, though at none in a Mo or W dichalcogenide.", "definitions": "A defect counts as named while its guests stay near their sites and no other atom leaves its own by most of a bond. Other defects of the same atoms, such as swaps, weren't searched in full. Charge transition levels are thermodynamic, between the lowest shapes and spins found at each charge, and include the weakly screened energy of charging a sheet in vacuum. Of the band gaps, only the screened hybrid's and G₀W₀'s have that energy too, so a level just beyond another method's edge (a negative depth) can be inside a free sheet's gap. The screened hybrid's depths can be a few tenths of an eV too large, as its gap is mostly wider than G₀W₀'s and lacks spin–orbit coupling. A substrate or a dielectric would narrow the gap, and make donors and acceptors shallower. A carrier spreads over the cell if its mean weight on the outer half of the atoms is over 60% of that on all. A charge that is only such a carrier isn't counted, and a method that doesn't hold a charge has no value for its levels. A defect that is positive at mid-gap acts as a donor, and one that is negative as an acceptor, while a neutral one may still be a deep trap. There two charges are given where a level lies within 0.1 eV, and a neutral defect's spread carrier counts as given up. The screening length is 2π times the in-plane polarisability. One-electron levels are Kohn–Sham eigenvalues above that method's valence band, aligned by the far atoms with no charge correction. They're among the ten bands on either side of the last filled one, less those that spread over the cell. Without spin or spin–orbit coupling each holds two electrons. HSE06's solid reservoirs have r²SCAN+rVV10's cells, which are scaled to its own minimum unless they hold layers, chains or molecules. In a limit that is rich in one of the host's elements, the monolayer sets the other's, and no further compound is considered. A method in which the monolayer is unstable against its elements has no such limits. Heights count from the bent sheet, and nearest atoms are in Å from the defect's middle, with z along the normal. Moments are Hirshfeld's. A small v is a vacancy.", "notes": ["HSE06 suits metals poorly, so its formation energies that rest on metallic Pt are less sure, though the levels don't rest on that. In HSE06, r²SCAN+rVV10 and rev-vdW-DF2 that metal has a cohesion of about 4.9, 6.1 and 5.9 eV an atom.", "The functionals differ over magnetic metals, and HSE06 suits them least, so formation energies from metallic Fe are less sure, though the levels don't rest on that. In HSE06, r²SCAN+rVV10 and rev-vdW-DF2 that metal has 2.9, 2.6 and 2.1 μB, and a cohesion of 3.3, 4.9 and 5.0 eV an atom.", "Fe_i(0) has another spin within 0.05 eV in HSE06, so its spin is undecided.", "Fe_i(-1) is counted, in r²SCAN+rVV10 and the runs that start from it, with a net spin of 5 μB.", "In HSE06 the level to the charge +2 lies well inside the valence band, and isn't listed.", "In HSE06 the level to the charge -2 lies well inside the conduction band, and isn't listed."], "host_values": {"lattice_constants_Å": {"HSE06": [3.692], "r²SCAN+rVV10": [3.684], "rev-vdW-DF2": [3.719]}, "bonds_in_HSE06_Å": {"Pt–Se": [2.5]}, "band_gap_eV": {"HSE06": 1.98, "screened hybrid": 2.47, "r²SCAN+rVV10": 1.57, "rev-vdW-DF2": 1.3, "r²SCAN+rVV10 with spin–orbit coupling": 1.4, "G₀W₀ from r²SCAN, on HSE06's structure": 2.35}, "valence_band_from_the_vacuum_eV": {"HSE06": -6.13, "screened hybrid": -6.44, "r²SCAN+rVV10": -5.95, "rev-vdW-DF2": -5.86, "r²SCAN+rVV10 with spin–orbit coupling": -5.75}, "static_screening_length_in_r²SCAN+rVV10_Å": 45.9, "formation_energy_eV_per_formula_unit": {"HSE06": -1.55, "r²SCAN+rVV10": -1.06, "rev-vdW-DF2": -0.88}}, "formation_energy_when_neutral_eV": {"from bcc Fe": {"HSE06": 1.27, "r²SCAN+rVV10": 1.66, "rev-vdW-DF2": 2.02}}, "energy_released_as_the_free_neutral_atom_joins_the_sheet_eV": {"HSE06": 2.07, "r²SCAN+rVV10": 3.22, "rev-vdW-DF2": 3.01}, "charge_with_the_Fermi_level_at_mid_gap": {"HSE06": "0", "screened hybrid": "0", "r²SCAN+rVV10": "0", "rev-vdW-DF2": "0"}, "charges_stable_within_the_gap": {"HSE06": [1, 0, -1], "screened hybrid": [1, 0, -1]}, "charge_transition_levels": [{"transition": "(+1/0)", "from_the_vacuum_eV": {"HSE06": -5.71, "screened hybrid": -5.7, "r²SCAN+rVV10": -5.64, "rev-vdW-DF2": -5.59, "r²SCAN+rVV10 with spin–orbit coupling": -5.64}, "above_the_valence_band_eV": {"HSE06": 0.42, "screened hybrid": 0.74, "r²SCAN+rVV10": 0.31, "rev-vdW-DF2": 0.27, "r²SCAN+rVV10 with spin–orbit coupling": 0.11}, "below_the_conduction_band_eV": {"HSE06": 1.56, "screened hybrid": 1.74, "r²SCAN+rVV10": 1.26, "rev-vdW-DF2": 1.03, "r²SCAN+rVV10 with spin–orbit coupling": 1.29}}, {"transition": "(0/-1)", "caution": "Some of these results are doubtful; see the notes after them.", "from_the_vacuum_eV": {"HSE06": -4.78, "screened hybrid": -4.53, "r²SCAN+rVV10": -4.6, "rev-vdW-DF2": -4.72, "r²SCAN+rVV10 with spin–orbit coupling": -4.62}, "above_the_valence_band_eV": {"HSE06": 1.35, "screened hybrid": 1.91, "r²SCAN+rVV10": 1.35, "rev-vdW-DF2": 1.14, "r²SCAN+rVV10 with spin–orbit coupling": 1.13}, "below_the_conduction_band_eV": {"HSE06": 0.62, "screened hybrid": 0.56, "r²SCAN+rVV10": 0.22, "rev-vdW-DF2": 0.16, "r²SCAN+rVV10 with spin–orbit coupling": 0.26}, "notes_on_the_results": {"caution": ["At the charge -1, r²SCAN+rVV10 has another shape or spin than HSE06, and rev-vdW-DF2 starts from that."]}}], "agreement_of_the_methods": "HSE06, r²SCAN+rVV10 and rev-vdW-DF2 agree on the sign of the formation energy from the elements, and span 0.75 eV, or 37% of the largest. HSE06, screened hybrid, r²SCAN+rVV10 and rev-vdW-DF2 agree on its charge at mid-gap. From the vacuum, the 4 functionals' (+1/0) levels span 0.12 eV, or 6% of HSE06's gap. From the vacuum, the 4 functionals' (0/-1) levels span 0.25 eV, or 13% of HSE06's gap.", "states": [{"charge": 1, "method": "HSE06", "net_spin_μB": 5, "structure": "One Pt lies 1.45 Å along the normal and 0.29 Å sideways from a site of Pt, with 3 Se at 2.38 (×2) and 2.42 Å and 1 Fe at 2.44 Å. From it, that site's other neighbours are 3 Se at 3.57 and 3.89 (×2) Å. One Fe lies 0.97 Å along the normal from a site of Pt, with 3 Se at 2.40 and 2.42 (×2) Å and 1 Pt at 2.44 Å.", "largest_moments_μB": ["Fe 3.90", "Pt 0.24", "Se 0.16", "Se 0.14", "Se 0.14", "Se 0.05"], "Bader_charges_e": ["Pt -0.13", "Fe +1.16"], "one_electron_levels_in_the_gap_eV": {"HSE06": ["1.08: up, empty, 55% on Se, 44% on Pt", "1.12: down, empty, 53% on Se, 43% on Pt", "1.60 (×2): down, empty, 48% on Fe, 32% on Se, 20% on Pt", "1.68: down, empty, 40% on Fe, 39% on Se, 21% on Pt"], "r²SCAN+rVV10 with spin–orbit coupling": ["0.50: empty", "0.54: empty", "0.82: empty", "0.92: empty", "0.97: empty", "1.17: empty", "1.25: empty"]}, "charge_correction_eV": 0.74, "nearest_atoms": ["Pt -0.13 -0.07 -1.45", "Fe 0.13 0.07 0.97", "Se 0.32 -2.41 -1.53", "Se -1.93 1.48 -1.53", "Se -1.90 -1.10 1.47", "Se 0.09 2.43 1.53", "Se 2.15 -1.14 1.53", "Se 1.97 1.14 -1.44", "Pt 3.76 0.04 -0.01", "Pt 1.91 3.24 -0.01", "Pt -1.66 -3.12 -0.05", "Pt -3.53 0.12 -0.05", "Pt -1.76 3.35 0.08", "Pt 2.02 -3.20 0.08"], "next_states_found": [{"higher_by_eV": {"HSE06": 0.23}, "net_spin_μB": 3, "structure": "One Pt lies 1.60 Å along the normal from a site of Pt, with 3 Se at 2.41 Å and 1 Fe at 2.45 Å. From it, that site's other neighbours are 3 Se at 3.87 Å. One Fe lies 0.84 Å along the normal from a site of Pt, with 3 Se at 2.42 Å and 1 Pt at 2.45 Å. Its moments are opposed (a broken-symmetry state), so this isn't a true gap between multiplets."}]}, {"charge": 0, "method": "HSE06", "net_spin_μB": 6, "structure": "One Pt lies 1.58 Å along the normal and 0.25 Å sideways from a site of Pt, with 1 Fe at 2.39 Å and 3 Se at 2.40 (×2) and 2.49 Å. From it, that site's other neighbours are 3 Se at 3.66 and 3.92 (×2) Å. One Fe lies 0.80 Å along the normal from a site of Pt, with 1 Pt at 2.39 Å and 3 Se at 2.42 Å.", "largest_moments_μB": ["Fe 3.91", "Pt 0.68", "Se 0.25", "Se 0.17", "Se 0.14", "Se 0.14", "Se 0.08"], "Bader_charges_e": ["Pt -0.20", "Fe +1.17"], "one_electron_levels_in_the_gap_eV": {"HSE06": ["0.26: up, filled, 72% on Se, 26% on Pt", "0.51: up, filled, 63% on Se, 36% on Pt", "0.29: down, filled, 68% on Se, 30% on Pt", "1.57: down, empty, 50% on Se, 46% on Pt", "1.79: down, empty, 40% on Fe, 39% on Se, 21% on Pt", "1.84 (×2): down, empty, 38% on Se, 36% on Fe, 26% on Pt"], "r²SCAN+rVV10 with spin–orbit coupling": ["0.17 (×2): filled", "0.42: filled", "0.87: empty", "1.00: empty", "1.09: empty", "1.20: empty"]}, "nearest_atoms": ["Pt -0.11 -0.06 -1.59", "Fe 0.11 0.06 0.79", "Se 0.21 -2.45 -1.55", "Se -2.01 1.40 -1.55", "Se -1.91 -1.10 1.43", "Se 0.07 2.39 1.47", "Se 2.11 -1.13 1.47", "Se 2.04 1.18 -1.43", "Pt 3.77 0.04 0.00", "Pt 1.92 3.25 0.00", "Pt -1.71 -3.15 -0.04", "Pt -3.58 0.09 -0.04", "Pt -1.77 3.31 0.03", "Pt 1.98 -3.19 0.03"], "next_states_found": [{"higher_by_eV": {"HSE06": 0.04}, "net_spin_μB": 4, "structure": "One Pt lies 1.57 Å along the normal and 0.24 Å sideways from a site of Pt, with 1 Fe at 2.39 Å and 3 Se at 2.40 (×2) and 2.48 Å. From it, that site's other neighbours are 3 Se at 3.66 and 3.92 (×2) Å. One Fe lies 0.81 Å along the normal from a site of Pt, with 1 Pt at 2.39 Å and 3 Se at 2.42 Å."}]}, {"charge": -1, "method": "HSE06", "net_spin_μB": 3, "structure": "One Pt lies 1.59 Å along the normal and 0.25 Å sideways from a site of Pt, with 3 Se at 2.39 (×2) and 2.46 Å and 1 Fe at 2.51 Å. From it, that site's other neighbours are 3 Se at 3.67 and 4.01 (×2) Å. One Fe lies 0.90 Å along the normal from a site of Pt, with 3 Se at 2.46 Å and 1 Pt at 2.51 Å.", "largest_moments_μB": ["Fe 3.58", "Pt -0.30", "Se -0.16"], "Bader_charges_e": ["Pt -0.22", "Fe +1.01"], "one_electron_levels_in_the_gap_eV": {"HSE06": ["0.15: up, filled, 78% on Se, 13% on Pt, 9% on Fe", "0.53: up, filled, 66% on Se, 31% on Pt", "1.77: up, empty, 52% on Se, 47% on Pt", "0.18: down, filled, 44% on Fe, 38% on Se, 18% on Pt", "0.49: down, filled, 63% on Se, 30% on Pt, 7% on Fe", "0.78: down, filled, 59% on Se, 40% on Pt"], "r²SCAN+rVV10 with spin–orbit coupling": ["0.60: filled", "0.65: filled", "0.69 (×2): filled", "1.16: empty", "1.20: empty", "1.36: empty"]}, "charge_correction_eV": 0.77, "nearest_atoms": ["Pt -0.12 -0.07 -1.59", "Fe 0.12 0.07 0.91", "Se 0.20 -2.43 -1.52", "Se -2.00 1.39 -1.52", "Se 2.00 1.15 -1.38", "Se -1.96 -1.13 1.41", "Se 0.06 2.46 1.52", "Se 2.16 -1.17 1.52", "Pt 3.76 0.03 0.03", "Pt 1.91 3.24 0.03", "Pt -1.73 -3.16 -0.04", "Pt -3.60 0.08 -0.04", "Pt -1.78 3.31 0.05", "Pt 1.97 -3.20 0.05"], "next_states_found": [{"higher_by_eV": {"HSE06": 0.2}, "net_spin_μB": 5, "structure": "One Pt lies 1.74 Å along the normal and 0.55 Å sideways from a site of Pt, with 3 Se at 2.37 (×2) and 2.72 Å and 1 Fe at 2.42 Å. From it, that site's other neighbours are 3 Se at 3.46 and 4.19 (×2) Å. One Fe lies 0.54 Å along the normal and 0.22 Å sideways from a site of Pt, with 1 Pt at 2.42 Å and 4 Se at 2.45 (×2), 2.54 and 2.57 Å."}, {"higher_by_eV": {"HSE06": 0.22}, "net_spin_μB": 5, "structure": "One Pt lies 1.59 Å along the normal from a site of Pt, with 1 Fe at 2.34 Å and 3 Se at 2.43 Å. From it, that site's other neighbours are 3 Se at 3.83 Å. One Fe lies 0.75 Å along the normal from a site of Pt, with 1 Pt at 2.34 Å and 3 Se at 2.43 Å."}]}], "lowest_neutral_shapes_of_the_search": [{"method": "r²SCAN+rVV10, roughly, in the small cell", "above_the_lowest_eV": 0.0, "net_spin_μB": 6, "structure": "One Pt lies 1.55 Å along the normal and 0.22 Å sideways from a site of Pt, with 1 Fe at 2.38 Å and 3 Se at 2.40 (×2) and 2.46 Å. From it, that site's other neighbours are 3 Se at 3.68 and 3.88 (×2) Å. One Fe lies 0.82 Å along the normal from a site of Pt, with 1 Pt at 2.38 Å and 3 Se at 2.38 and 2.40 (×2) Å."}, {"method": "r²SCAN+rVV10, roughly, in the small cell", "above_the_lowest_eV": 0.34, "net_spin_μB": 4, "structure": "One Pt lies 1.51 Å along the normal and 0.84 Å sideways from a site of Pt, with 3 Se at 2.36 (×2) and 2.77 Å and 1 Fe at 2.42 Å. From it, that site's other neighbours are 3 Se at 3.10 and 4.17 (×2) Å. One Fe lies 0.39 Å along the normal and 0.61 Å sideways from a site of Pt, with 4 Se at 2.38 (×2), 2.41 and 2.62 Å and 3 Pt at 2.42, 3.18 and 3.20 Å."}, {"method": "r²SCAN+rVV10, roughly, in the small cell", "above_the_lowest_eV": 0.51, "net_spin_μB": 2, "structure": "One Pt lies 1.74 Å along the normal and 0.47 Å sideways from a site of Pt, with 3 Se at 2.38 (×2) and 2.55 Å and 1 Fe at 2.42 Å. From it, that site's other neighbours are 3 Se at 3.43, 4.09 and 4.16 Å. One Fe lies 0.56 Å along the normal and 0.26 Å sideways from a site of Pt, with 4 Se at 2.38 (×2), 2.41 and 2.55 Å and 1 Pt at 2.42 Å."}, {"method": "r²SCAN+rVV10, roughly, in the small cell", "above_the_lowest_eV": 0.56, "net_spin_μB": 6, "structure": "One Pt lies 1.44 Å along the normal and 0.65 Å sideways from a site of Pt, with 4 Se at 2.38 (×2), 2.69 and 2.77 Å and 1 Fe at 2.50 Å. From it, that site's other neighbours are 2 Se at 4.14 Å. One Fe lies 0.63 Å along the normal and 0.70 Å sideways from a site of Pt, with 4 Se at 2.37 (×2), 2.39 and 2.61 Å and 3 Pt at 2.50 and 3.15 (×2) Å."}], "run_times": ["r²SCAN+rVV10 single point in our DFT code (36 atoms): 16 s on 4 vCPUs (AMD EPYC).", "r²SCAN+rVV10 rough relaxations of the search, up to eight in turn, in our DFT code, 24 runs (37 atoms): 72 to 4,451 s each on 4 vCPUs (AMD EPYC, AMD EPYC 9755, Intel Xeon).", "relaxations with a learned potential, and not DFT (37 atoms): 12 s on one shared H100.", "relaxations with the learned potential PET-MAD, and not DFT (37 atoms): 148 s on 16 vCPUs (AMD EPYC).", "r²SCAN+rVV10 single point in our DFT code, 7 runs (75 to 76 atoms): 33 to 178 s each on 16 vCPUs (AMD EPYC, AMD EPYC 9755, Intel Xeon).", "r²SCAN+rVV10 relaxation in our DFT code, 17 runs (76 atoms): 128 to 953 s each on 16 vCPUs (AMD EPYC, AMD EPYC 9755, Intel Xeon).", "HSE06 single point in our DFT code (75 atoms): 15 s on one H200.", "HSE06 relaxation in our DFT code, 14 runs (76 atoms): 14 to 31 s each on one H100.", "HSE06 search for a lower electronic state in our DFT code, 5 runs (76 atoms): 31 to 88 s each on one H100.", "r²SCAN+rVV10 search for a lower electronic state in our DFT code, 6 runs (76 atoms): 204 to 754 s each on 16 vCPUs (AMD EPYC, Intel Xeon).", "screened hybrid single point in our DFT code (75 atoms): 23 s on one H200.", "screened hybrid single point with a search for a lower electronic state in our DFT code, 5 runs (76 atoms): 78 to 149 s each on one H100.", "rev-vdW-DF2 single point in our DFT code (75 atoms): 21 s on 16 vCPUs (AMD EPYC).", "rev-vdW-DF2 relaxation with a search for a lower electronic state in our DFT code, 5 runs (76 atoms): 107 to 200 s each on 16 vCPUs (AMD EPYC, Intel Xeon, Intel Xeon 6975P-C).", "r²SCAN+rVV10 spin–orbit single point in our DFT code (75 atoms): 12 s on one H100.", "r²SCAN+rVV10 spin–orbit single point with a search for a lower electronic state in our DFT code, 5 runs (76 atoms): 38 to 59 s each on one H100."]}